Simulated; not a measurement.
{"formula": "RbNa2NbO4", "space_group": "I-42m", "property": "lattice thermal conductivity", "of": {"temperature_K": 600}, "method": {"name": "the phonons' Boltzmann equation by relaxation times, with three-phonon and isotope scattering, and wave-like tunnelling between branches, on forces from r²SCAN", "program": "The DFT code and phono3py 4.13, with our own scripts for the force constants", "known_error": "In our tests near 300 K, some in PBEsol, crystals that were too anharmonic for this method or had imaginary modes came out at 0.3 to 4 times the measured value."}, "notes": ["The crystal is taken as perfectly ordered, and any mixing of its elements on one kind of site, as in a solid solution, would usually lower the conductivity, and greatly if their masses differ widely.", "Wavevectors q are in the reciprocal axes of the conventional cell.", "The remaining notes are on the crystal's structure and ground state.", "In a wide-gap oxide of Ti, V, Nb, Ta, Mo or W, the gap in r²SCAN is typically 0 to 15% below the measured edge of absorption, by our tests."], "caution": "Some of these results are doubtful; see the notes after them.", "structure": {"cell": {"a": 5.923, "c": 7.642}, "sites": [["Rb", "2a", 0, 0, 0], ["Na", "4d", 0, 0.5, 0.25], ["Nb", "2b", 0, 0, 0.5], ["O", "8i", 0.1814, 0.1814, 0.3603]], "relaxed_in": "r²SCAN", "starting_structure": "a calculated one from the Alexandria database"}, "values": {"conductivity_W_per_m_K": null}, "ground_state": {"method": "r²SCAN", "program": "dft", "energy_above_hull_meV_per_atom": 20, "magnetic_order": "none"}, "notes_on_the_results": {"notes": ["The conductivity isn't settled, since the fitted force constants give imaginary phonons, among them a long sound wave of 6i cm⁻¹ at q = (1/9, 0, 0) (in the Brillouin zone of I-42m), moving the atoms mostly perpendicular to c, with 32% of its kinetic energy on Nb, 29% on Rb, 23% on O and 16% on Na, which may be the fit's error or a real instability.", "With the imaginary modes simply left out, phono3py gives 1.9 W/(m K) at 600 K, as a mean over directions, with principal values from 1.5 to 2.1. That is by relaxation times and tunnelling, and without four-phonon scattering. It may be far off, and counts as no value. In our test in DFT, five real crystals with modes of up to 110i cm⁻¹ came out at 0.3 to 1.9 times their measured conductivities.", "A separate calculation of its harmonic spectrum, by frozen waves, found no imaginary mode at its own wavevectors."]}, "run_times": {"this_property": ["Drawing of randomly displaced supercells: 2 s on 4 vCPUs (AMD EPYC).", "r²SCAN single point, 142 runs: from 9 s (24 atoms, 12 k-points) to 44 s (40 atoms, 9 k-points) on 4 vCPUs (Intel Xeon), summing to 48 min.", "r²SCAN single point, 2 runs (40 atoms, 12 k-points): 9 s each on 16 vCPUs (Intel Xeon).", "r²SCAN DFPT permittivity and Born charges with their ground state (8 atoms, 75 k-points, further k-points of its own for the field's response): 17 s on 4 vCPUs (Intel Xeon).", "phono3py, harmonic phonons, after a fit of force constants to given forces (8 atoms, 1,134 q-points): 18 s on 16 vCPUs (AMD EPYC).", "phono3py, phonon Boltzmann transport by relaxation times with three-phonon scattering, after a fit of force constants to given forces (8 atoms, 1,134 q-points): 46 s on 16 vCPUs (AMD EPYC).", "Together these used 3.6 vCPU-hours."]}}